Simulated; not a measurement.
{"formula": "GeH2SI2", "space_group": "Cmc2_1", "property": "effective masses", "method": {"name": "r²SCAN+rVV10 without spin–orbit coupling or phonons, as the bare bands' conductivity masses, averaged over each edge's carriers at 300 K", "program": "The DFT code and BoltzTraP2 26.3.1", "known_error": "In our tests against HSE06 with spin–orbit coupling, r²SCAN's mean masses were 8% off for the electrons of 12 semiconductors and 13% off for the holes of nine, which were mostly too light."}, "notes": ["A carrier's mass is the harmonic mean over directions.", "The distance to the next band is the least at one k-point, among the states within 0.1 eV of the edge.", "Spin–orbit coupling on its heavy atoms can change the masses markedly.", "Values are capped at 50 mₑ. A heavier mass is only rough, and the interpolation's noise can make it far too light.", "Coordinates of k are in the reciprocal axes of the conventional cell.", "The remaining notes are on the crystal's structure and ground state.", "The gap in r²SCAN+rVV10 is typically 20 to 30% too narrow, by our tests."], "structure": {"cell": {"a": 14.515, "b": 5.61, "c": 8.495}, "sites": [["Ge", "4a", 0, 0.002, 0], ["H", "8b", 0.0679, 0.504, 0.3768], ["S", "4a", 0, 0.5269, 0.4852], ["I", "8b", 0.1442, 0.031, 0.2116]], "relaxed_in": "r²SCAN+rVV10", "starting_structure": "a calculated one from the Alexandria database"}, "values": {"electron_mass_mₑ": 0.3, "electron_masses_by_direction_mₑ": {"along b": 0.11, "along c": 1.8, "along a": "over 50"}, "electron_density_of_states_mass_mₑ": 1.8, "effective_density_of_conduction_states_at_300_K_per_cm3": 6e+19, "conduction_bottom_at": "zone-boundary point k = (0.5, 0.5, 0)", "distance_to_the_next_conduction_band_eV": 0.13, "hole_mass_mₑ": 0.68, "hole_masses_by_direction_mₑ": {"along b": 0.44, "along c": 0.48, "along a": 15}, "hole_density_of_states_mass_mₑ": 2.4, "effective_density_of_valence_states_at_300_K_per_cm3": 9.5e+19, "valence_top_at": "near k = (0.42, 0.5, 0.38)", "distance_to_the_next_valence_band_eV": 0.0}, "ground_state": {"method": "r²SCAN+rVV10", "program": "dft", "energy_above_hull_meV_per_atom": 63, "magnetic_order": "none"}, "notes_on_the_results": {"notes": ["Electrons, whose edge lies at the zone-boundary point k = (0.5, 0.5, 0): 0.11 mₑ along b, 1.81 along c and 570 along a, with a harmonic mean of 0.30. Their density-of-states mass, with all bands and valleys, is 1.79 mₑ. At the edge's own wavevector, the next band lies 0.25 eV higher. Among the states within 0.1 eV of the edge, that vertical distance falls to about 0.13 eV."]}, "run_times": {"this_property": ["r²SCAN+rVV10 single point with band energies, 6 runs (12 atoms, 24 k-points): from 14 s (bands at 37 k-points) to 52 s (bands at 320 k-points) on 16 vCPUs (Intel Xeon), summing to 2.9 min.", "r²SCAN+rVV10 single point with band energies (12 atoms, 24 k-points, bands at 1 k-point): 11 s on 4 vCPUs (Intel Xeon).", "BoltzTraP2, band interpolation and Boltzmann transport (12 atoms, 4 bands, 689 irreducible k-points): 13 s on 4 vCPUs (AMD EPYC).", "Together these used 48 vCPU-minutes."]}}